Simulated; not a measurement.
{"formula": "RhPt4Cu4", "space_group": "I4/mmm", "property": "electric field gradients and quadrupole couplings", "method": {"name": "r²SCAN", "program": "dft", "known_error": "These runs use's own PAW data, which differ from the ground state's."}, "notes": ["The gradients are for atoms at rest. Vzz is the tensor's principal value of largest size. A coupling is the size of eQVzz/h, for the isotope's tabulated quadrupole moment Q (Stone, IAEA, INDC(NDS)-0833, 2021).", "Spin–orbit coupling is left out, which can move the gradients at and beside Pt. In our tests it moved some heavy elements' by next to nothing, and Bi's in Bi₂Se₃ by over half.", "We haven't compared a gradient at Pt with measurement, so the known error doesn't cover it."], "caution": "Some of these results are doubtful; see the notes after them.", "structure": {"cell": {"a": 8.015, "c": 3.82}, "sites": [["Rh", "2a", 0, 0, 0], ["Pt", "8h", 0.3316, 0.3316, 0], ["Cu", "8i", 0.3396, 0, 0]], "relaxed_in": "r²SCAN", "starting_structure": "a calculated one from the Alexandria database"}, "values": {"sites": {"Rh": {"Vzz_1e21_V_per_m2": -1.13, "asymmetry": 0.0}, "Pt": {"Vzz_1e21_V_per_m2": 5.22, "asymmetry": 0.55, "Vzz_axis": "along c"}, "Cu": {"Vzz_1e21_V_per_m2": -0.64, "asymmetry": 0.7, "isotope": "63Cu", "quadrupole_coupling_size_MHz": 3.38, "highest_NQR_line_MHz": 1.82}}}, "ground_state": {"method": "r²SCAN", "program": "dft", "energy_above_hull_meV_per_atom": 94, "magnetic_order": "none"}, "notes_on_the_results": {"notes": ["By Löwdin's projections in the DFT code, Pt's d orbitals hold 9.06 electrons, and dxy + dx²−y² − (dxz + dyz)/2 − dz² is +0.06, with z along the axis of Vzz. These counts move charge from anions to cations, so they compare only between sites with like neighbours, and to about 0.03 electron. A positive imbalance makes Vzz more positive, but uneven p orbitals, which aren't counted, often outweigh it.", "The gradient at Pt is what is left of large parts that cancel.", "At Rh and Cu, a coarser mesh of k-points may change the gradient by up to a quarter, or by 0.04 × 10²¹ V/m² where it is small."]}, "run_times": {"this_property": ["r²SCAN single point with electric field gradients (9 atoms, 3,000 k-points): 40 s on 4 vCPUs (Intel Xeon).", "r²SCAN single point with electric field gradients on a coarser k-mesh as a check (9 atoms, 1,536 k-points): 79 s on 4 vCPUs (Intel Xeon).", "r²SCAN single point (9 atoms, 648 k-points): 50 s on 4 vCPUs (Intel Xeon).", "Together these used 11 vCPU-minutes."]}}